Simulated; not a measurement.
{"formula": "CaHf(AsO4)2", "space_group": "I-4m2", "property": "electric field gradients and quadrupole couplings", "method": {"name": "r²SCAN", "program": "dft", "known_error": "In our tests on 74 crystals, 83 quadrupole couplings of various elements lay typically 10% from the measured ones, and within 25% four times in five, though small ones can be far off."}, "notes": ["The gradients are for atoms at rest. Vzz is the tensor's principal value of largest size. A coupling is the size of eQVzz/h, for the isotope's tabulated quadrupole moment Q (Stone, IAEA, INDC(NDS)-0833, 2021). A site's number counts its element's sites in the structure's order.", "Spin–orbit coupling is left out, which can move the gradients at and beside Hf. In our tests it moved some heavy elements' by next to nothing, and Bi's in Bi₂Se₃ by over half.", "The remaining notes are on the crystal's structure and ground state.", "The gap in r²SCAN is typically 20 to 30% too narrow, by our tests."], "structure": {"cell": {"a": 6.919, "c": 6.136}, "sites": [["Ca", "2a", 0, 0, 0], ["Hf", "2c", 0, 0.5, 0.25], ["As", "2b", 0, 0, 0.5], ["As", "2d", 0, 0.5, 0.75], ["O", "8i", 0.1926, 0, 0.6694], ["O", "8i", 0.3236, 0, 0.0608]], "relaxed_in": "r²SCAN", "starting_structure": "a calculated one from the Alexandria database"}, "values": {"sites": {"Ca": {"Vzz_1e21_V_per_m2": 2.43, "asymmetry": 0.0, "isotope": "43Ca", "quadrupole_coupling_size_MHz": 2.4, "highest_NQR_line_MHz": 0.513}, "Hf": {"Vzz_1e21_V_per_m2": -9.57, "asymmetry": 0.0, "isotope": "177Hf", "quadrupole_coupling_size_MHz": 780, "highest_NQR_line_MHz": 167}, "As1": {"Vzz_1e21_V_per_m2": 0.46, "asymmetry": 0.0, "Vzz_axis": "along c", "isotope": "75As", "quadrupole_coupling_size_MHz": 3.48, "highest_NQR_line_MHz": 1.74}, "As2": {"Vzz_1e21_V_per_m2": -7.2, "asymmetry": 0.0, "Vzz_axis": "along c", "isotope": "75As", "quadrupole_coupling_size_MHz": 54.1, "highest_NQR_line_MHz": 27.1}, "O1": {"Vzz_1e21_V_per_m2": 14.3, "asymmetry": 0.03, "isotope": "17O", "quadrupole_coupling_size_MHz": 8.85, "highest_NQR_line_MHz": 2.65}, "O2": {"Vzz_1e21_V_per_m2": 12.2, "asymmetry": 0.22, "isotope": "17O", "quadrupole_coupling_size_MHz": 7.57, "highest_NQR_line_MHz": 2.25}}}, "ground_state": {"method": "r²SCAN", "program": "dft", "energy_above_hull_meV_per_atom": 19, "magnetic_order": "none"}, "notes_on_the_results": {"notes": ["By Löwdin's projections, As1's p orbital along the axis of Vzz holds 0.65 electrons, and the two across it 0.67 each on average; As2's p orbital along the axis of Vzz holds 0.65 electrons, and the two across it 0.67 each on average. These counts move charge from anions to cations, so they compare only between sites with like neighbours, and to about 0.03 electron. In our tests an imbalance of under 0.2 electron followed the gradient poorly."]}, "run_times": {"this_property": ["r²SCAN single point with electric field gradients (12 atoms, 256 k-points): 9 s on 4 vCPUs (AMD EPYC).", "r²SCAN single point (12 atoms, 256 k-points): 12 s on 4 vCPUs (AMD EPYC).", "Together these used 84 vCPU-seconds."]}}